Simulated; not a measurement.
{"material": "amorphous SiO₂/largely crystalline HfO₂ with an oxide layer of 75% Sr and 25% Ca", "family": "dipole layers between amorphous silica and largely crystalline hafnia", "design": {"dopant": "Sr", "codopant": "Ca", "share": 25}, "added_cations_1e14_per_cm2": {"Ca": 1.81, "Sr": 5.44}, "method": "Learned potentials made this structure. NEP89 quenched the two films, and PET-MAD relaxed them, and then, with every mass set to 25 u, melted the middle of the stack at 5000 K, held it at 3200 K for 4.5 ps, cooled it to 1400 K in 9 ps and then to 100 K, and relaxed it. r²SCAN at 500 eV (PAW, Γ point, dipole correction) then relaxed it for up to 12 steps, towards 0.12 eV/Å. Atoms tagged 0 stayed where the potentials put them, and those tagged 2 moved as one body. The undoped stacks' and crystalline oxides' values were calculated beforehand in the DFT code, with the same PAW files. A threshold shift is the vacuum step of a blank, which is the same stack with a layer of HfO₂, less this stack's.", "check_against_measurements": "This method missed its check: for six elements, differences between mean shifts were 0.32 V off, where 0.25 was allowed and predicting no change gives 0.44. That supports a large change's direction, and not its size. The other quantities are unchecked. No measured shift was compared for Ca. Measured with Sr alone, in other stacks: the most negative of five caps of unknown dose (Kirsch et al., Applied Physics Letters, 2008), whose shifts were 0.25 to 0.6 V in size (Sivasubramani et al., VLSI Symposium 2007).", "limits": "There is no silicon channel, gate metal or fixed charge, and the layer was put at the interface by hand. The potentials have no explicit long-range electrostatics. PET-MAD's energies favour large dipoles more than r²SCAN's do, so it probably exaggerates differences between layers. The slab's free faces can set its gap. The melt's height is fixed by an assumed volume for each oxide, which the added thickness mostly repeats.", "note": "This is one small glass. Its step scatters from glass to glass by 0.6 to 1.2 V, depending on the layer, so only the mean of many is a prediction. A state's shares are as the DFT code divides it among the atoms, and another division would give other shares.", "zero_of_the_shifts": "The blank only adds HfO₂ to HfO₂, which should shift nothing, yet its vacuum step lies 0.26 ± 0.05 V from that of the stack with no layer, for an unknown cause. So the zero of these shifts is unsure by about that much, and those from the blank were mostly more negative than the measured ones.", "threshold_shift_of_all_cells_V": {"mean": -1.085, "standard_error": 0.088, "cells": 127, "mean_from_the_stack_with_no_layer": -0.816}, "r2SCAN": {"vacuum_step_hafnia_less_silica_eV": -0.614, "slab_gap_eV": 4.133, "highest_filled_state_shares": {"Si": 0.0, "O": 0.94, "Hf": 0.04, "Ca": 0.0, "Sr": 0.02}, "lowest_empty_state_shares": {"Si": 0.2, "O": 0.65, "Hf": 0.02, "Ca": 0.01, "Sr": 0.12}, "threshold_shift_V": -0.653, "largest_force_left_eV_per_angstrom": 0.112, "dopants": {"Ca": {"effective_coordination_number": 5.01, "oxygen_bond_angstrom": 2.295, "share_of_its_oxygens_on_Si": 0.3, "share_of_its_oxygens_on_Hf": 0.9}, "Sr": {"effective_coordination_number": 5.05, "oxygen_bond_angstrom": 2.52, "share_of_its_oxygens_on_Si": 0.67, "share_of_its_oxygens_on_Hf": 0.46}}, "Si_O_Si_bridges": 42, "oxygens_on_one_Si": 12, "O_O_bonds": 0}, "structure_from_the_learned_potentials": {"cell_angstrom": [10.5, 10.5, 29.0], "elements": "Si O Si O O O O O O Si O O Si O O O Si O O O Si O O O Si O O O O O Si O Si Si Si Si Si Si O O O O O Si Si O O O Si O O Si O Si Si O O Si O Si O O O O Si O O O O O Si O O O O Hf O O O O Hf O O Hf O Hf Hf O O O O O Hf O Hf O Hf O Hf Hf Hf O Hf O Hf O Hf O Hf O O Hf O O Hf O Hf O O O O O O Hf Hf Hf Hf O O O O Hf O O O O O O O O O Hf O O Ca O O Sr O Sr Sr O Sr O Ca O O O Sr Sr", "tags": "1101011001111011100000001111101011110001110010010010100110011011100100011222211212221212111121121112121222112221121122111211122112222222111122121111111111111111", "positions_angstrom": [[9.52, 6.986, 13.839], [8.356, 1.766, 12.91], [9.562, 9.841, 6.518], [1.32, 10.017, 9.8], [8.583, 8.67, 5.91], [8.01, 2.906, 15.174], [9.858, 0.837, 15.009], [3.155, 3.699, 8.073], [9.185, 4.072, 5.813], [3.126, 5.32, 11.639], [3.647, 0.796, 9.368], [2.709, 6.827, 12.1], [8.223, 7.674, 9.49], [2.905, 9.26, 7.806], [3.668, 8.842, 10.339], [5.518, 2.802, 10.065], [2.914, 9.792, 9.35], [1.441, 1.63, 7.509], [7.373, 2.01, 5.992], [2.531, 6.176, 7.523], [7.741, 3.559, 6.444], [5.068, 5.57, 7.803], [2.299, 7.861, 5.582], [6.284, 1.317, 8.264], [8.414, 1.472, 14.57], [1.085, 2.924, 9.711], [9.581, 8.537, 9.731], [3.007, 2.326, 11.345], [7.117, 5.021, 11.924], [8.574, 0.166, 7.535], [3.851, 8.198, 15.008], [7.752, 3.458, 8.1], [1.652, 7.701, 12.926], [6.94, 2.5, 9.214], [4.329, 1.627, 10.571], [9.186, 1.616, 11.504], [7.122, 0.737, 7.008], [2.515, 6.272, 5.905], [0.587, 4.054, 7.528], [0.747, 8.653, 11.972], [5.152, 0.899, 11.727], [3.483, 5.386, 10.014], [2.121, 0.061, 5.604], [1.067, 1.28, 5.94], [7.966, 6.173, 11.308], [4.037, 5.784, 5.428], [10.129, 0.573, 5.605], [0.678, 6.725, 13.827], [3.575, 5.255, 8.357], [0.416, 9.106, 7.03], [8.124, 2.166, 10.359], [7.108, 8.424, 6.609], [9.189, 6.574, 12.294], [5.492, 5.781, 6.242], [1.964, 9.177, 6.479], [7.265, 7.7, 10.876], [2.539, 8.546, 14.033], [1.657, 3.068, 8.245], [7.347, 8.009, 8.168], [1.517, 2.975, 11.232], [8.561, 6.084, 9.752], [6.373, 9.893, 6.449], [4.143, 4.713, 12.709], [0.101, 2.433, 11.932], [0.109, 9.414, 10.662], [0.985, 2.749, 5.23], [1.237, 5.369, 5.357], [9.642, 0.118, 11.2], [6.233, 7.219, 5.976], [6.572, 4.59, 5.916], [0.334, 4.105, 5.928], [3.944, 6.818, 15.896], [5.506, 9.315, 18.478], [2.329, 8.243, 21.949], [0.566, 3.31, 23.764], [4.077, 7.129, 22.236], [5.823, 5.723, 21.75], [0.587, 1.72, 20.121], [4.046, 1.331, 19.95], [7.582, 0.503, 23.701], [5.997, 0.418, 19.684], [4.074, 3.314, 23.762], [0.572, 0.501, 23.707], [4.071, 1.878, 22.238], [7.427, 0.29, 15.013], [0.578, 7.126, 22.242], [9.299, 5.747, 19.667], [7.569, 3.312, 23.76], [9.333, 7.238, 18.27], [5.216, 8.357, 14.201], [3.727, 9.279, 16.242], [4.164, 4.259, 19.866], [9.32, 4.462, 23.337], [7.773, 4.559, 19.176], [5.856, 5.373, 19.453], [2.316, 0.466, 21.752], [9.238, 0.595, 19.539], [5.553, 4.207, 17.702], [9.036, 9.549, 15.898], [2.319, 4.461, 23.337], [2.121, 0.374, 19.678], [5.821, 2.994, 21.942], [0.74, 8.169, 18.395], [4.07, 5.753, 23.703], [0.567, 1.876, 22.235], [4.084, 8.562, 23.764], [7.469, 8.318, 18.527], [0.67, 6.894, 20.137], [5.822, 4.463, 23.331], [7.577, 8.562, 23.762], [5.828, 8.246, 21.941], [4.031, 7.841, 17.987], [0.381, 4.526, 19.207], [9.32, 5.722, 21.756], [2.42, 5.418, 19.569], [9.494, 2.019, 18.062], [9.33, 9.714, 23.333], [9.331, 8.244, 21.949], [5.873, 1.463, 17.963], [7.365, 8.469, 16.449], [7.596, 9.672, 20.032], [0.582, 8.559, 23.769], [5.905, 6.836, 18.005], [4.194, 2.753, 18.064], [0.74, 2.969, 17.928], [7.573, 1.878, 22.231], [5.83, 9.711, 23.332], [0.339, 9.735, 19.594], [0.411, 9.08, 16.612], [5.825, 0.469, 21.75], [7.568, 5.755, 23.709], [7.577, 7.129, 22.236], [4.074, 0.503, 23.706], [2.319, 2.99, 21.952], [9.326, 0.469, 21.746], [2.314, 5.718, 21.754], [2.222, 6.753, 17.989], [8.649, 10.023, 17.878], [4.051, 6.847, 19.887], [7.505, 6.908, 20.124], [0.572, 5.751, 23.714], [2.329, 9.712, 23.338], [7.548, 1.724, 20.099], [9.32, 2.996, 21.944], [5.7, 10.401, 16.31], [8.819, 5.929, 14.813], [2.123, 1.439, 17.973], [5.982, 3.152, 12.669], [2.668, 9.156, 18.791], [1.852, 0.47, 15.733], [6.539, 6.498, 15.522], [1.68, 4.466, 11.841], [2.954, 4.525, 15.552], [9.186, 8.494, 14.198], [7.527, 2.981, 17.556], [2.571, 4.082, 17.972], [0.809, 3.366, 15.991], [3.921, 2.34, 16.127], [9.985, 4.001, 14.112], [5.353, 8.99, 11.857]]}, "structure_after_r2SCAN": {"cell_angstrom": [10.5, 10.5, 29.0], "elements": "Si O Si O O O O O O Si O O Si O O O Si O O O Si O O O Si O O O O O Si O Si Si Si Si Si Si O O O O O Si Si O O O Si O O Si O Si Si O O Si O Si O O O O Si O O O O O Si O O O O Hf O O O O Hf O O Hf O Hf Hf O O O O O Hf O Hf O Hf O Hf Hf Hf O Hf O Hf O Hf O Hf O O Hf O O Hf O Hf O O O O O O Hf Hf Hf Hf O O O O Hf O O O O O O O O O Hf O O Ca O O Sr O Sr Sr O Sr O Ca O O O Sr Sr", "tags": "1101011001111011100000001111101011110001110010010010100110011011100100011222211212221212111121121112121222112221121122111211122112222222111122121111111111111111", "positions_angstrom": [[9.46, 7.141, 13.698], [8.293, 1.995, 12.655], [9.562, 9.841, 6.518], [1.317, 10.111, 9.709], [8.583, 8.67, 5.91], [7.652, 3.098, 14.822], [9.664, 1.113, 14.75], [3.155, 3.699, 8.073], [9.185, 4.072, 5.813], [3.088, 5.443, 11.59], [3.631, 0.885, 9.341], [2.574, 6.914, 11.997], [8.28, 7.636, 9.427], [2.905, 9.26, 7.806], [3.695, 8.956, 10.335], [5.511, 2.876, 10.004], [2.92, 9.868, 9.328], [1.441, 1.63, 7.509], [7.373, 2.01, 5.992], [2.531, 6.176, 7.523], [7.741, 3.559, 6.444], [5.068, 5.57, 7.803], [2.299, 7.861, 5.582], [6.284, 1.317, 8.264], [8.222, 1.689, 14.288], [1.112, 2.974, 9.713], [9.562, 8.606, 9.561], [3.041, 2.397, 11.357], [7.3, 4.851, 11.78], [8.574, 0.166, 7.535], [3.718, 8.552, 14.66], [7.752, 3.458, 8.1], [1.55, 7.862, 12.768], [6.924, 2.525, 9.185], [4.347, 1.71, 10.535], [9.201, 1.69, 11.353], [7.122, 0.737, 7.008], [2.515, 6.272, 5.905], [0.587, 4.054, 7.528], [0.605, 8.664, 11.758], [5.185, 1.012, 11.689], [3.455, 5.438, 9.983], [2.121, 0.061, 5.604], [1.067, 1.28, 5.94], [8.083, 6.066, 11.192], [4.037, 5.784, 5.428], [10.129, 0.573, 5.605], [0.629, 6.961, 13.794], [3.575, 5.255, 8.357], [0.416, 9.106, 7.03], [8.183, 2.166, 10.178], [7.108, 8.424, 6.609], [9.303, 6.437, 12.202], [5.492, 5.781, 6.242], [1.964, 9.177, 6.479], [7.359, 7.587, 10.831], [2.421, 8.879, 13.688], [1.657, 3.068, 8.245], [7.347, 8.009, 8.168], [1.547, 3.027, 11.229], [8.691, 6.062, 9.636], [6.373, 9.893, 6.449], [4.155, 4.959, 12.661], [0.131, 2.442, 11.865], [0.063, 9.497, 10.492], [0.985, 2.749, 5.23], [1.237, 5.369, 5.357], [9.605, 0.176, 11.074], [6.233, 7.219, 5.976], [6.572, 4.59, 5.916], [0.334, 4.105, 5.928], [3.737, 7.191, 15.557], [5.291, 9.712, 18.048], [2.088, 8.682, 21.462], [0.325, 3.748, 23.278], [3.837, 7.568, 21.749], [5.582, 6.162, 21.263], [0.365, 2.154, 19.624], [3.812, 1.769, 19.471], [7.341, 0.942, 23.214], [5.749, 0.846, 19.208], [3.833, 3.752, 23.276], [0.331, 0.94, 23.22], [3.83, 2.317, 21.751], [7.251, 0.448, 14.523], [0.337, 7.565, 21.756], [9.074, 6.159, 19.194], [7.329, 3.751, 23.273], [9.115, 7.656, 17.815], [5.108, 8.624, 13.893], [3.574, 9.682, 15.834], [3.921, 4.685, 19.381], [9.079, 4.901, 22.851], [7.535, 4.986, 18.727], [5.62, 5.774, 19.02], [2.075, 0.905, 21.266], [9.002, 0.993, 19.055], [5.346, 4.621, 17.221], [8.854, 9.758, 15.485], [2.079, 4.9, 22.851], [1.896, 0.801, 19.201], [5.581, 3.433, 21.456], [0.53, 8.566, 17.961], [3.829, 6.192, 23.217], [0.327, 2.315, 21.749], [3.843, 9.0, 23.277], [7.234, 8.712, 18.103], [0.428, 7.305, 19.67], [5.582, 4.902, 22.845], [7.336, 9.001, 23.275], [5.587, 8.685, 21.454], [3.803, 8.241, 17.588], [0.142, 4.939, 18.736], [9.08, 6.161, 21.27], [2.169, 5.813, 19.106], [9.262, 2.398, 17.587], [9.09, 10.153, 22.846], [9.09, 8.683, 21.462], [5.608, 1.846, 17.453], [7.165, 8.736, 16.031], [7.371, 10.111, 19.57], [0.342, 8.998, 23.283], [5.666, 7.236, 17.603], [3.961, 3.175, 17.523], [0.505, 3.351, 17.483], [7.332, 2.317, 21.745], [5.59, 10.15, 22.846], [0.112, 10.168, 19.1], [0.241, 9.385, 16.145], [5.584, 0.908, 21.263], [7.328, 6.194, 23.223], [7.337, 7.568, 21.75], [3.833, 0.942, 23.219], [2.078, 3.429, 21.466], [9.085, 0.908, 21.259], [2.073, 6.157, 21.267], [1.998, 7.152, 17.555], [8.407, 10.403, 17.39], [3.807, 7.269, 19.461], [7.282, 7.326, 19.665], [0.331, 6.19, 23.228], [2.088, 10.151, 22.851], [7.298, 2.159, 19.583], [9.079, 3.435, 21.457], [5.572, 10.696, 15.893], [8.7, 6.177, 14.717], [1.918, 1.842, 17.484], [5.841, 3.262, 12.783], [2.445, 9.574, 18.348], [1.679, 0.873, 15.286], [6.301, 6.688, 15.261], [1.691, 4.516, 11.844], [2.59, 4.992, 15.078], [9.022, 8.661, 13.775], [7.29, 3.344, 17.204], [2.318, 4.483, 17.499], [0.552, 3.684, 15.541], [3.688, 2.823, 15.593], [9.638, 4.201, 13.712], [5.569, 9.153, 11.657]]}, "run_times": ["melt and quench of 2 cells with the learned potential PET-MAD, 64 runs (160 atoms): 2,532 to 5,174 s each on 4 vCPUs (AMD EPYC, Intel Xeon).", "r²SCAN relaxation, 127 runs (160 atoms): 103 to 1,049 s each on 16 vCPUs (AMD EPYC, Intel Xeon).", "HSE06 single point, 4 runs (160 atoms): 415 to 643 s each on 16 vCPUs (AMD EPYC)."]}